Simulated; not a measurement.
{"formula": "Y2Pt3CuSi4", "space_group": "P-4m2", "property": "surface energy and work function", "of": {"face": "(0 0 1)", "terminations": ["Pt, with 2 Si at 1.25 Å beneath it as cut", "Y, with Si at 1.14 Å beneath it as cut"]}, "method": {"name": "r²SCAN on a slab", "program": "dft", "known_error": "In our r²SCAN tests, work functions were 0.2 eV too low on average and up to 0.7 (37 faces of 16 crystals), and five elements' mean surface energies within 21% of measurement; compounds' are untested."}, "notes": ["The surface stress is rough: in our test on one face of a metal, it went from 0.8 to 1.9 N/m with the mesh and the thickness.", "The cut breaks 23.5 Y–Pt (3.18 Å), 23.5 Y–Si (3.25 Å) and 5.9 Pt–Si (2.40 Å) bonds per nm², for the two new faces together.", "The slab's two sides differ, so its energy and stress are their means, and any pair of numbers is in the order of the terminations.", "The slab is bare and stoichiometric. A learned potential (PET-OMat) chose its cut and starting positions, from which r²SCAN relaxed it, with its middle held. A reconstruction may have been missed, and no other thickness was tried.", "The values leave out spin–orbit coupling."], "values": {"mean_surface_energy_J_per_m2": 1.82, "work_function_eV": [4.85, 2.65], "mean_tensile_surface_stress_averaged_over_directions_N_per_m": 1.4, "outer_atoms_move_out_from_slab_middle_A": [{"Pt": -0.05}, {"Y": -0.34}]}, "structure": {"cell": {"a": 4.124, "c": 9.919}, "sites": [["Y", "2g", 0, 0.5, 0.2466], ["Pt", "1a", 0, 0, 0], ["Pt", "2g", 0, 0.5, 0.626], ["Cu", "1b", 0.5, 0.5, 0], ["Si", "1c", 0.5, 0.5, 0.5], ["Si", "1d", 0, 0, 0.5], ["Si", "2g", 0, 0.5, 0.868]], "relaxed_in": "r²SCAN", "starting_structure": "a calculated one from the Alexandria database", "slab": {"atoms": 20, "thickness_A": 19.8, "surface_cell": {"a": 4.12, "b": 4.12, "gamma": 90.0}}}, "ground_state": {"method": "r²SCAN", "program": "dft", "energy_above_hull_meV_per_atom": 0, "magnetic_order": "none"}, "run_times": {"this_property": ["The learned potential PET-OMat, first guess at the structure, which DFT may not use (10 atoms): 13 s on 4 vCPUs (AMD EPYC).", "The learned potential PET-OMat, screening and relaxations of candidate slabs, 3 runs (at most 112 atoms): from 27 s (1 face) to 5.3 min (13 faces) on 16 vCPUs (AMD EPYC), summing to 6.2 min.", "r²SCAN relaxation in a fixed cell, 3 runs (cell with vacuum): from 23 s (20 atoms, 81 k-points, 5 steps) to 2.3 min (50 atoms, 28 k-points, 7 steps) on 16 vCPUs, summing to 3.2 min.", "r²SCAN single point, 6 runs: from 17 s (10 atoms, 1,344 k-points) to 3.7 min (50 atoms, 50 k-points, cell with vacuum) on 16 vCPUs, summing to 6.3 min.", "Together these used 4.2 vCPU-hours.", "These runs were for 3 cuts of its faces together."]}}